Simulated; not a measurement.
{"formula": "Ag2P2O7", "space_group": "C2/m", "property": "magnetic ordering temperature, exchange couplings and magnons", "method": {"name": "r²SCAN fit to collinear orders' energies, with a classical Monte Carlo", "program": "The DFT code and UppASD 6.0.2", "known_error": "Our tests had too few crystals with such spins to give its error."}, "notes": ["The couplings are from the energies of collinear orders, with the relaxed crystal held. 20 runs were made, in cells of up to 44 atoms. The k-meshes have 36 to 75 points.", "The magnons are from linear spin-wave theory without anisotropy.", "The Curie–Weiss temperature is much rougher than an ordering temperature, and can have the wrong sign where couplings compete.", "A coupling's neighbours are the number of such pairs that an atom of its first site has, on average.", "With the same couplings, quantum spins S would have mean-field and Curie–Weiss temperatures (S + 1)/S times as large as these classical ones.", "The remaining notes are on the crystal's structure and ground state.", "r²SCAN can choose the wrong magnetic order, or give one to a crystal that really has none."], "caution": "The crystal's structure or ground state is in some doubt; see the notes after the results.", "values": {"neel_temperature_K": 115, "mean_field_temperature_K": 272, "curie_weiss_temperature_K": -157, "model_keeps_the_order": true, "magnon_bandwidth_meV": 203, "fastest_magnon_speed_km_per_s": 78, "slowest_magnon_speed_km_per_s": 16, "mean_spins_with_what_they_induce_μB": {"Ag": 0.7}, "chief_couplings": [{"pair": "Ag–Ag", "distance_Å": 3.45, "neighbours": 1, "spins": "opposed", "J_meV": -45.5}, {"pair": "Ag–Ag", "distance_Å": 3.73, "neighbours": 2, "spins": "parallel", "J_meV": 1.2}, {"pair": "Ag–Ag", "distance_Å": 4.98, "neighbours": 2, "spins": "parallel", "J_meV": 6.2}, {"pair": "Ag–Ag", "distance_Å": 5.41, "neighbours": 1, "spins": "opposed", "J_meV": -5.4}, {"pair": "Ag–Ag", "distance_Å": 6.59, "neighbours": 4, "spins": "opposed", "J_meV": -1.1}]}, "structure": {"cell": {"a": 7.205, "b": 8.866, "c": 4.581, "beta": 107.91}, "sites": [["Ag", "4g", 0, 0.3053, 0], ["P", "4i", 0.1974, 0, 0.4163], ["O", "2c", 0, 0, 0.5], ["O", "4i", 0.3638, 0, 0.7247], ["O", "8j", 0.207, 0.1434, 0.2423]], "relaxed_in": "r²SCAN", "starting_structure": "a guess, made by putting other elements into another crystal's structure, and relaxing or resizing it with learned potentials"}, "ground_state": {"method": "r²SCAN", "program": "dft", "energy_above_hull_meV_per_atom": 9, "magnetic_order": "antiferromagnetic"}, "notes_on_the_results": {"notes": ["They are fitted to E = −Σ J e·e over pairs of unit vectors, so a positive J favours parallel spins. There are 12 couplings, out to 7.3 Å, which take in those of longer bonds. Of the couplings, 7 are too small to tell from none, and taken as none. The fit misses the energies by 1.5 meV per spin, where those energies span 63 meV per spin. With only 7 of the couplings it misses by 2.6, so the others may be standing in for something else, and the results are rough. Divalent silver is like divalent copper, for which KCuF₃ came out over four times too warm, and it has hardly been tested here.", "All of one atom's couplings add up to: Ag +70.2 meV. In such a sum each counts as positive where it favours this order. In the model, parallel spins lie 55 meV per spin above this order, with the structure held.", "In the model this order is stable against every small turn, so no spiral, canting or other order lies lower.", "The remaining notes are on the crystal's structure and ground state.", "The crystal's relaxation began in space group C2/c with 22 atoms in the primitive cell, and ended within 0.03 Å of the higher symmetry of space group C2/m.", "The crystal lies 9 meV per atom above another structure of this formula, one built by analogy with a form of Pd₂P₂O₇, in space group C2/c.", "Without a U, the gap in r²SCAN of a compound with moments on an open d shell can be several times too narrow."]}, "run_times": {"this_property": ["r²SCAN single point, 20 runs (spin-polarised): from 12 s (22 atoms, 75 k-points) to 38 s (44 atoms, 48 k-points) on 16 vCPUs, summing to 8.0 min.", "UppASD, classical Heisenberg Monte Carlo temperature scan with the model's ground state and spin waves (8 spins and 40 couplings per cell, supercells of some thousands of spins): 43 s on 16 vCPUs (AMD EPYC).", "Together these used 2.3 vCPU-hours."]}}